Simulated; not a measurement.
{"formula": "Y2AlGe3", "space_group": "Pnma", "property": "vacancy", "of": {"defect": "Ge vacancy", "site": ["Ge", "4c", 0.0267, 0.25, 0.6774], "charge": 0}, "method": {"name": "r²SCAN supercell, relaxed in a fixed cell", "program": "dft", "known_error": "In 25 pure metals the vacancy's energy was 0.3 eV from the measured one on average and up to 1.1 eV off; no alloy or metallic compound was checked, and of magnetic compounds only two oxides, whose O vacancies were 0.3 and 0.9 eV too high."}, "notes": ["It is in a supercell of 96 atoms that repeats every 10.8 Å.", "Its cell was run without spin, so no moment was looked for.", "An element's sites are numbered in the order in which the structure lists them."], "caution": "Some of these results are doubtful; see the notes after them.", "structure": {"cell": {"a": 6.803, "b": 4.21, "c": 17.692}, "sites": [["Y", "4c", 0.1751, 0.25, 0.203], ["Y", "4c", 0.1661, 0.25, 0.4137], ["Al", "4c", 0.4484, 0.25, 0.5622], ["Ge", "4c", 0.0267, 0.25, 0.6774], ["Ge", "4c", 0.1374, 0.25, 0.8136], ["Ge", "4c", 0.2475, 0.25, 0.0332]], "relaxed_in": "r²SCAN", "starting_structure": "a calculated one from the Materials Project"}, "values": {"formation_energy_with_its_atom_put_in_its_element_eV": 0.61, "the_same_with_no_atom_moved_eV": 0.93, "element_as": "Ge (space group Fd-3m)", "change_of_net_moment_muB": null}, "ground_state": {"method": "r²SCAN", "program": "dft", "energy_above_hull_meV_per_atom": 6, "magnetic_order": "none"}, "notes_on_the_results": {"notes": ["Of the sites that DFT relaxed, the cheapest is Ge1.", "Relaxing moves the nearest atoms: 2 Ge by 0.21 Å inwards on average; 4 Y by 0.06 Å outwards on average.", "A learned potential (PET-OMat) gave DFT its first guesses, and found no other low minimum by pushing the atoms around this vacancy. Also relaxed: Ge2, 0.32 eV higher (its largest move is Ge's 0.37 Å); Ge3, 1.12 eV higher (its largest move is Al's 0.68 Å and its shortest new contact is Al–Ge at 2.85 Å). That comparison is only on the relaxation's coarser k-points.", "The crystal lies above a mixture that has elemental Ge, so Ge's chemical potential in it may be above the element's, which would raise the energy by as much."]}, "run_times": {"this_property": ["The learned potential PET-OMat, relaxations of a supercell with a vacancy (95 atoms, 3 defect positions): 32 s on 16 vCPUs (AMD EPYC).", "r²SCAN relaxation in a fixed cell, 5 runs (8 k-points): from 52 s (95 atoms, 8 steps) to 2.9 min (95 atoms, 6 steps) on 16 vCPUs, summing to 10 min.", "r²SCAN relaxation in a fixed cell (95 atoms, 8 k-points, 11 steps): 9 s on one H100 GPU.", "r²SCAN single point, 5 runs: from 16 s (24 atoms, 32 k-points) to 3.2 min (95 atoms, 8 k-points) on 4 vCPUs, summing to 9.9 min.", "r²SCAN single point, 2 runs (96 k-points): 5.9 min (96 atoms) and 8.0 min (95 atoms) on 16 vCPUs (Intel Xeon).", "Together these used 7.2 vCPU-hours and 9 s of an H100.", "Its runs, timed or not, include those on the perfect crystal, but not any shared ones behind its element's energy."]}}